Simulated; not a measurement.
{"material": "amorphous Ta₀.₇Pr₀.₃O₂.₂ on GaN", "family": "amorphous insulators on GaN and silicon carbide", "design": {"channel": "GaN", "host": "Ta", "guest": "Pr", "share": 0.3, "nitrogen": 0}, "what": "band alignment of amorphous Ta₀.₇Pr₀.₃O₂.₂ on GaN(0001)", "method": "The line-up is the mean of 10 stacks in r²SCAN, and the insulator's edges are the median of 6 vibrating cells in dielectric-dependent PBE0. All were quenched with the learned potential PET-MAD. The channel's edges are HSE06's, with spin–orbit coupling. The code is our DFT code, but for the channel's lattice and spin–orbit shift and the permittivity, which are VASP's. The interfaces are abrupt, with no interlayer. A stack has a gap if r²SCAN gives it over 0.3 eV at its one k-point. The others are averaged in, and the barriers are unsound if they are the majority. The optical permittivity is from r²SCAN in VASP.", "check_against_measurements": {"summary": "Barriers for holes were compared with 18 photoemission values from three groups, mostly of simple oxides on GaN. A change of insulator within one group's values was 0.63 eV off, against 1.03 eV for predicting no change, but among the metal oxides alone it was hardly better than predicting no change. Barriers for electrons failed the same check (1.6 eV off, no better than no change), and oxynitrides, the interface's own dipole and the other properties are unchecked.", "properties": {"barrier for holes": {"bar": "missed, with an error in a change of 0.63 eV, where 0.5 was allowed and predicting no change gives 1.03", "least_change_taken_as_resolved": "0.65 eV"}}, "failed": {"barrier for electrons": "an error in a change of 1.63 eV, against a bar of 0.50 and 1.60 for predicting no change"}}, "known_limit": "Against 12 measured cases on GaN and SiC, ten of this method's conduction edges were within about 0.8 eV, as often high as low. MgO's was about 3 eV too low, and that of an oxide of Al and Ti 1.5 eV too high. So a change in the barrier for electrons between insulators was no better than predicting none. Where our DFT code holds a lanthanide's 4f shell in the core, it uses pslibrary's PAW files with an added f projector. That projector was set by agreement with VASP, so a repeat in VASP isn't wholly independent.", "caveats": ["The learned potential treated Pr as La. DFT has Pr with its 4f shell in the core, so the edges leave out any 4f levels.", "By our own rule, a cell is partly crystallised if its cations' strongest Bragg peak is over half a perfect crystal's. Glassy ones have 0.15 to 0.4 of it, and some lie between.", "The hybrid's gaps of these glasses can miss those of real films by about 2 eV either way. Silica's is 9.9 eV against a measured 8.9 (Afanas'ev and Stesmans, 2000), and MgO's barriers on GaN are 2.3 eV for holes and 0.1 for electrons, against a measured 1.2 and 2.8 (Supardan and colleagues, 2019)."], "against_photoemission": "This very pair wasn't compared. In the check's Ta₂O₅ on GaN, the insulator's conduction edge over the channel's valence edge is 0.78 eV above one group's measured value, and the barrier for holes is 0.44 eV above one group's measured value. This design may miss by another amount.", "percent_of_stacks_with_a_gap": 100.0, "channel_gap_ev": 3.154, "values": {"electron_barrier_ev": 1.409, "hole_barrier_ev": 1.085, "insulator_gap_ev": 5.648, "density_g_cm3": 7.205, "optical_permittivity": 4.013}, "standard_errors_of_sampling": {"electron_barrier_ev": 0.098, "hole_barrier_ev": 0.099, "insulator_gap_ev": 0.087, "density_g_cm3": 0.147, "optical_permittivity": 0.093}, "partly_crystallised_but_counted_with_the_rest": {"stacks": "0 of 10", "cells_of_the_glass": "0 of 6"}, "definitions": "The barrier for holes is the channel's valence edge less the insulator's, and that for electrons is the insulator's conduction edge less the channel's. By our own rule, the glass's valence edge passes over one filled level for every 20 anions, which in oxides usually puts it 0.2 to 0.7 eV under the highest, and with nitrogen can put it further. Its conduction edge passes over up to as many empty levels that are spread over fewer than ten atoms.", "run_times": ["r²SCAN and HSE06 on the channel's crystal in our DFT code (4 atoms): 11 s on 16 vCPUs (Intel Xeon).", "melt, quench and vibrations of the glass with PET-MAD, 6 runs (96 atoms): 1,158 to 1,336 s each on 4 vCPUs (Intel Xeon).", "r²SCAN relaxation of the glass in our DFT code, 6 runs (96 atoms): 269 to 815 s each on 16 vCPUs (Intel Xeon).", "levels of the glass in our DFT code, once with HSE06 and twice with dielectric-dependent PBE0, 6 runs (96 atoms): 263 to 403 s each on 16 vCPUs (Intel Xeon).", "melt and quench of the insulator on the channel with PET-MAD, 10 runs (273 atoms): 866 to 1,313 s each on 16 vCPUs (AMD EPYC, Intel Xeon).", "r²SCAN relaxation of the stack in our DFT code, 10 runs (363 atoms): 395 to 1,153 s each on 16 vCPUs (Intel Xeon)."]}